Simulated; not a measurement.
{"formula": "CaZnSbF", "space_group": "P4/nmm", "property": "effective masses", "method": {"name": "r²SCAN without spin–orbit coupling or phonons, as the bare bands' conductivity masses, averaged over each edge's carriers at 300 K", "program": "The DFT code and BoltzTraP2 26.3.1", "known_error": "In our tests against HSE06 with spin–orbit coupling, r²SCAN's mean masses were 8% off for the electrons of 12 semiconductors and 13% off for the holes of nine, which were mostly too light."}, "notes": ["A carrier's mass is the harmonic mean over directions.", "The distance to the next band is the least at one k-point, among the states within 0.1 eV of the edge.", "Spin–orbit coupling on its heavy atoms can change the masses markedly.", "Values are capped at 50 mₑ. A heavier mass is only rough, and the interpolation's noise can make it far too light.", "Coordinates of k are in the reciprocal axes of the conventional cell.", "The remaining notes are on the crystal's structure and ground state.", "With spin–orbit coupling a gap in r²SCAN is usually too narrow, so it needn't be nearer the real one than the gap without."], "caution": "The crystal's structure or ground state is in some doubt; see the notes after the results.", "structure": {"origin_choice": 2, "cell": {"a": 4.162, "c": 9.204}, "sites": [["Ca", "2c", 0.25, 0.25, 0.3717], ["Zn", "2a", 0.75, 0.25, 0], ["Sb", "2c", 0.25, 0.25, 0.812], ["F", "2b", 0.75, 0.25, 0.5]], "relaxed_in": "r²SCAN", "starting_structure": "a calculated one from the Alexandria database"}, "values": {"electron_mass_mₑ": 0.2, "electron_masses_by_direction_mₑ": {"in the ab plane": 0.13, "along c": 4.6}, "electron_density_of_states_mass_mₑ": 0.39, "effective_density_of_conduction_states_at_300_K_per_cm3": 6e+18, "conduction_bottom_at": "Γ", "distance_to_the_next_conduction_band_eV": 1.1, "hole_mass_mₑ": 0.39, "hole_masses_by_direction_mₑ": {"in the ab plane": 0.26, "along c": "over 50"}, "hole_density_of_states_mass_mₑ": 5.2, "effective_density_of_valence_states_at_300_K_per_cm3": 3e+20, "valence_top_at": "near k = (0.2, 0, 0.5)", "distance_to_the_next_valence_band_eV": 0.0}, "ground_state": {"method": "r²SCAN", "program": "dft", "energy_above_hull_meV_per_atom": 44, "magnetic_order": "none"}, "notes_on_the_results": {"notes": ["Holes, whose edge lies at a point near k = (0.2, 0, 0.5): 0.26 mₑ in the ab plane and 68 along c, with a harmonic mean of 0.39. Their density-of-states mass, with all bands and valleys, is 5.19 mₑ. At the edge's own wavevector, the next band lies 1.52 eV lower. Among the states within 0.1 eV of the edge, that vertical distance falls to zero.", "The remaining notes are on the crystal's structure and ground state.", "Without spin–orbit coupling, a narrow gap in r²SCAN of a compound of Sb, Te, Hg or Tl can be too wide as well as too narrow."]}, "run_times": {"this_property": ["r²SCAN single point with band energies, 2 runs (8 atoms, 144 k-points): 10 s (bands at 40 k-points) and 21 s (bands at 124 k-points) on 4 vCPUs (AMD EPYC).", "r²SCAN single point with band energies, 4 runs (8 atoms, 144 k-points): from 9 s (bands at 246 k-points) to 16 s (bands at 320 k-points) on 16 vCPUs (AMD EPYC), summing to 50 s.", "BoltzTraP2, band interpolation and Boltzmann transport (8 atoms, 3 bands, 631 irreducible k-points): 15 s on 4 vCPUs (AMD EPYC).", "Together these used 16 vCPU-minutes."]}}